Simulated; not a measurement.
{"formula": "Rb2PrNpO6", "space_group": "Fm-3m", "property": "band gap", "method": {"name": "HSE06, without phonons or spin–orbit coupling, but for the values that name the coupling", "program": "our DFT code", "known_error": "In our three tests on gaps that end in an empty f level, HSE06 without spin–orbit coupling lay 0 to 1.1 eV above the measured optical gap."}, "notes": ["HSE06's band edges were sought on its k-mesh, at points where the ground state's bands lie at or near their edges, and where its own levels pointed to a narrower gap. So a place that symmetry doesn't fix is usually taken from those bands, and is only rough.", "Real 4f levels can lie within the gap, and absorb light below it.", "Coordinates of k are in the reciprocal axes of the conventional cell.", "The remaining notes are on the crystal's structure and ground state.", "Pr is calculated as trivalent, with its 4f electrons held in the core, so their moment and levels are left out. Its PAW file is pslibrary's, regenerated with an added f projector that was set by agreement with VASP.", "The ground state's values with spin–orbit coupling are our DFT code's without it, plus the changes that VASP finds in r²SCAN, since our DFT code can't add it with our PAW files that hold 4f electrons in the core."], "caution": "The crystal's structure or ground state is in some doubt; see the notes after the results.", "values": {"band_gap_eV": 3.17, "gap_type": "direct", "valence_top_at": "near k = (0.33, 0.33, 0)", "conduction_bottom_at": "near k = (0.33, 0.33, 0)", "least_direct_gap_eV": 3.17, "band_gap_with_spin_orbit_eV": 2.73, "least_direct_gap_with_spin_orbit_eV": 2.75}, "structure": {"cell": {"a": 8.816}, "sites": [["Rb", "8c", 0.25, 0.25, 0.25], ["Pr", "4a", 0, 0, 0], ["Np", "4b", 0.5, 0.5, 0.5], ["O", "24e", 0.2709, 0, 0]], "relaxed_in": "r²SCAN", "starting_structure": "a calculated one from the Alexandria database"}, "ground_state": {"method": "r²SCAN", "program": "our DFT code", "energy_above_hull_meV_per_atom": 20, "band_gap_eV": 1.46, "band_gap_with_spin_orbit_eV": 1.02, "magnetic_order_without_4f_moments": "none"}, "notes_on_the_results": {"notes": ["The conduction bands are as low at Γ, to within 0.01 eV.", "The gap with spin–orbit coupling is HSE06's, less the 0.44 eV that the coupling takes from the gap in VASP's r²SCAN on this structure. That is only an estimate, and may be too wide, since VASP's band edges weren't searched for. The least direct gap with it is estimated in the same way. The coupling can't be added in our DFT code, since our PAW files with 4f electrons in the core are only scalar-relativistic.", "The remaining notes are on the crystal's structure and ground state.", "Pr's filled 4f level can really lie above the anions' bands, and narrow the gap greatly. Pr₂O₃'s measured optical gap is 3.9 eV (quoted by Boust et al., arXiv:2110.00400), while in our test HSE06 gave 5.3 with Pr's 4f shell frozen. Pr is really tetravalent in oxides such as PrO₂, but is held trivalent here. By this crystal's formula, its anions need more than three electrons from each Pr, so it may really hold Pr⁴⁺, with another gap, a smaller volume and a lower energy.", "The ground state's band edges weren't searched for again with spin–orbit coupling, so its gap with that may be too wide."]}, "run_times": {"this_property": ["Our DFT code, HSE06 single point with band energies (10 atoms, 5×5×5 k-mesh, bands at 4 k-points): 99 s on 16 vCPUs (Intel Xeon)."]}}